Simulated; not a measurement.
{"formula": "Ba3Sr", "space_group": "P4/mmm", "property": "relaxed structure and formation energy", "method": {"name": "r²SCAN", "program": "dft", "known_error": "On alloys and other crystals with few anions or none in our tests, it missed measured formation enthalpies by 0.05 eV per atom and volumes by 1.5% on average. Its competing phases and elements may have used any of our builds. Put on one zero, their energies agreed within 0.13 meV per atom in nine of ten, but about one magnetic run in fifty ended in another state."}, "notes": ["A learned potential took the relaxation's first steps, and DFT finished it. No distortion of lower symmetry was looked for, except any that an order of spins or orbitals brings, so the crystal may be unstable against one.", "The hull is built from a list of measured and predicted phases of these elements, in the same method. Most of those were relaxed by a learned potential and then loosely by DFT, which in a few left the potential's cell as it was.", "The states at the Fermi level are averaged over about 0.1 eV.", "A label such as Ba1 counts that element's sites, in the structure's order.", "The formation energy is relative to bcc Ba and fcc Sr (ferromagnetic in r²SCAN, unlike the real metal; the moments lower that metal by about 8 meV per Sr atom)."], "caution": "Some of these results are doubtful; see the notes after them.", "structure": {"cell": {"a": 5.031, "c": 10.264}, "sites": [["Ba", "1a", 0, 0, 0], ["Ba", "2h", 0.5, 0.5, 0.2594], ["Sr", "1b", 0, 0, 0.5]], "relaxed_in": "r²SCAN", "before_relaxation": {"source": "a calculated one from the Alexandria database", "space_group": "P4/mmm", "cell": {"a": 4.964, "c": 9.869}, "sites": [["Ba", "1a", 0, 0, 0], ["Ba", "2h", 0.5, 0.5, 0.2556], ["Sr", "1b", 0, 0, 0.5]]}}, "values": {"formation_energy_eV_per_atom": -0.02, "energy_above_hull_meV_per_atom": 0, "cohesive_energy_eV_per_atom": 2.0, "band_gap_eV": 0.0, "states_at_fermi_level_per_eV_per_atom": 0.69, "unenhanced_sommerfeld_coefficient_mJ_per_K2_per_mol_of_atoms": 1.64, "density_g_per_cm3": 3.19, "volume_Å3_per_atom": 64.95, "magnetic_order": "ferromagnetic", "kind_of_order_is_decided_in_this_method": true, "net_moment_μB_per_formula_unit": 0.16, "dimensions_of_bonding": 3, "is_polar": false, "nearest_neighbours_Å": {"Ba–Sr": 4.33, "Ba–Ba": 4.44}, "neighbours": {"Ba1": "12 Ba (8 at 4.44 and 4 at 5.03 Å)", "Ba2": "4 Sr at 4.33 Å and 9 Ba (4 at 4.44, 1 at 4.94 and 4 at 5.03 Å)", "Sr": "8 Ba at 4.33 Å [cube]"}, "lowest_mixture_of_other_formulas": [{"formula": "Ba13Sr2", "space_group": "P-1", "share_of_atoms": 0.856, "formation_energy_eV_per_atom": -0.022, "structure_is_from": "Alexandria"}, {"formula": "BaSr17", "space_group": "C2/m", "share_of_atoms": 0.144, "formation_energy_eV_per_atom": -0.006, "structure_is_by_analogy": true}], "energy_above_that_mixture_meV_per_atom": 0}, "notes_on_the_results": {"notes": ["Another structure of this formula, one from Alexandria in space group P2/m, lies 24 meV per atom above the crystal.", "DFT often gives a metal weak moments that the real one lacks, so this one's may not be real."]}, "run_times": {"relaxation_and_ground_state": ["The learned potential PET-MAD, first guess at the structure, which DFT may not use (4 atoms): 15 s on 4 vCPUs (AMD EPYC).", "r²SCAN single point, 10 runs: from 6 s (4 atoms, 128 k-points, light settings) to 36 s (4 atoms, 128 k-points, spin-polarised, light settings) on 4 vCPUs (AMD EPYC), summing to 3.5 min.", "r²SCAN relaxation, 2 runs (4 atoms, spin-polarised): 33 s (144 k-points, 4 steps) and 45 s (192 k-points, 5 steps) on 4 vCPUs (AMD EPYC).", "r²SCAN relaxation, 6 runs (spin-polarised): from 20 s (8 atoms, 72 k-points, 5 steps) to 59 s (4 atoms, 800 k-points, 7 steps) on 16 vCPUs (AMD EPYC), summing to 4.3 min.", "r²SCAN single point with band energies (4 atoms, 800 k-points, bands at 108 k-points, spin-polarised): 26 s on 16 vCPUs (AMD EPYC).", "Together these used 96 vCPU-minutes."]}}